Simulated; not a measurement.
{"formula": "LiAc2InS5", "space_group": "Cmc2_1", "property": "Bader charges", "method": {"name": "r²SCAN, with Bader's analysis of the density", "program": "our DFT code", "known_error": "In our tests on over 100 crystals, our DFT code's and VASP's mean charges of an element differed by 0.01 e in the median, and by about 0.3 e at most, in perchlorates, where our DFT code's match a calculation with all the electrons."}, "notes": ["Sites are numbered by element in the order of the structure's list, and are given only where an element's atoms differ by 0.05 e or more.", "A Bader charge is not an oxidation state: in a salt it's usually smaller, and in an alloy it also counts how the atoms share the space.", "Our own script averages the atoms' charges, and gives any maximum of the density on a bond between two like atoms of a non-metal or metalloid to those atoms.", "The values leave out spin–orbit coupling.", "The remaining notes are on the crystal's structure and ground state.", "The gap in r²SCAN is typically 20 to 30% too narrow, by our tests."], "values": {"mean_charges_e": {"Li": 0.9, "In": 1.36, "Ac": 2.1, "S": -1.29}, "charges_of_unlike_sites_e": {"S1": -1.08, "S2": -1.29, "S3": -1.38, "S4": -1.44, "S5": -1.27}, "mean_basin_volumes_Å3": {"Li": 3.9, "In": 16.6, "Ac": 23.8, "S": 29.1}}, "structure": {"cell": {"a": 4.179, "b": 17.532, "c": 11.658}, "sites": [["Li", "4a", 0, 0.226, 0], ["In", "4a", 0, 0.4145, 0.4678], ["Ac", "4a", 0, 0.1192, 0.2947], ["Ac", "4a", 0, 0.1284, 0.6744], ["S", "4a", 0, 0.032, 0.0496], ["S", "4a", 0, 0.2995, 0.3377], ["S", "4a", 0, 0.3066, 0.6393], ["S", "4a", 0, 0.3588, 0.9884], ["S", "4a", 0, 0.4884, 0.2751]], "relaxed_in": "r²SCAN", "starting_structure": "a calculated one from the Alexandria database"}, "ground_state": {"method": "r²SCAN", "program": "our DFT code", "energy_above_hull_meV_per_atom": 7, "magnetic_order": "none"}, "run_times": {"this_property": ["Our DFT code, r²SCAN single point with Bader charges (18 atoms, 120 k-points): 83 s on 4 vCPUs (Intel Xeon)."]}}